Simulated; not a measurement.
{"formula": "KGdMo2O8", "space_group": "P-1", "property": "relaxed structure and formation energy", "method": {"name": "r²SCAN", "program": "dft", "known_error": "On oxides and halides in our tests, it missed measured formation enthalpies by 0.07 eV per atom and volumes by 1% on average. Its competing phases and elements may have used any of our builds. Put on one zero, their energies agreed within 0.13 meV per atom in nine of ten, but about one magnetic run in fifty ended in another state."}, "notes": ["A learned potential took the relaxation's first steps, and DFT finished it. No distortion of lower symmetry was looked for, except any that an order of spins or orbitals brings, so the crystal may be unstable against one.", "The hull is built from a list of measured and predicted phases of these elements, in the same method. Most of those were relaxed by a learned potential and then loosely by DFT, which in a few left the potential's cell as it was.", "In our tests the cohesive energies of 22 transition metals missed by 0.4 eV per atom on average, and a compound carries its elements' errors in proportion.", "A label such as Mo1 counts that element's sites, in the structure's order.", "The formation energy is relative to bcc K, ferromagnetic hcp Gd, bcc Mo and O₂ molecules.", "In a wide-gap oxide of Ti, V, Nb, Ta, Mo or W, the gap in r²SCAN is typically 0 to 15% below the measured edge of absorption, by our tests.", "r²SCAN can choose the wrong magnetic order, or give one to a crystal that really has none."], "caution": "Some of these results are doubtful; see the notes after them.", "values": {"formation_energy_eV_per_atom": -2.615, "energy_above_hull_meV_per_atom": 0, "cohesive_energy_eV_per_atom": 5.85, "band_gap_eV": 3.84, "gap_is_direct": true, "least_direct_gap_eV": 3.84, "density_g_per_cm3": 4.95, "volume_Å3_per_atom": 14.42, "magnetic_order": "antiferromagnetic", "kind_of_order_is_decided_in_this_method": false, "net_moment_μB_per_formula_unit": 0.0, "dimensions_of_bonding": 3, "is_polar": false, "nearest_neighbours_Å": {"Mo–O": 1.72, "Gd–O": 2.31, "K–O": 2.64}, "neighbours": {"K": "8 O at 2.64 to 3.01 Å", "Gd": "8 O at 2.31 to 2.51 Å [GdO₈ triangular dodecahedron]", "Mo1 and Mo2": "4 O at 1.72 to 1.86 Å [MoO₄ tetrahedron, angles 105 to 117°]", "O1 and O8": "1 Mo at 1.76 to 1.80 Å, 1 Gd at 2.31 to 2.40 Å and 1 K at 2.78 to 2.94 Å", "O2, O5 and O6": "1 Mo at 1.82 to 1.86 Å and 2 Gd at 2.37 to 2.51 Å", "O3 and O4": "1 Mo at 1.72 Å and 2 K at 2.64 to 2.84 Å", "O7": "1 Mo at 1.73 Å and 2 K at 2.64 and 3.01 Å"}, "shortest_distances_of_other_pairs_Å": {"Gd–Mo": 3.65, "Mo–Mo": 3.79, "K–K": 3.87, "Gd–Gd": 3.87, "K–Mo": 3.93}, "lowest_mixture_of_other_formulas": [{"formula": "Gd2Mo3O12", "space_group": "C2/c", "share_of_atoms": 0.708, "formation_energy_eV_per_atom": -2.701, "structure_is_from": "the Materials Project"}, {"formula": "K2MoO4", "space_group": "C2/m", "share_of_atoms": 0.292, "formation_energy_eV_per_atom": -2.282, "structure_is_from": "the Materials Project"}], "energy_above_that_mixture_meV_per_atom": -36}, "measured": ["Measured on KGdMo2O8 (Pbcn): volume 15.51 Å³/atom (293 K, diffraction)."], "structure": {"cell": {"a": 5.286, "b": 6.914, "c": 10.677, "alpha": 93.98, "beta": 103, "gamma": 112.46}, "sites": [["K", "2i", 0.19, 0.3055, 0.0567], ["Gd", "2i", 0.3075, 0.1866, 0.4382], ["Mo", "2i", 0.0424, 0.4279, 0.6714], ["Mo", "2i", 0.4249, 0.0618, 0.7832], ["O", "2i", 0.0544, 0.3573, 0.306], ["O", "2i", 0.175, 0.0595, 0.6295], ["O", "2i", 0.2387, 0.4102, 0.8185], ["O", "2i", 0.2544, 1.0018, 0.9042], ["O", "2i", 0.2727, 0.8124, 0.4147], ["O", "2i", 0.2827, 0.4831, 0.5679], ["O", "2i", 0.2882, 0.6945, 0.1579], ["O", "2i", 0.4301, 0.1267, 0.2493]], "relaxed_in": "r²SCAN", "before_relaxation": {"source": "a calculated one from the Materials Project", "space_group": "P-1", "cell": {"a": 5.371, "b": 7.044, "c": 10.845, "alpha": 94.3, "beta": 103.16, "gamma": 112.41}, "sites": [["K", "2i", 0.1901, 0.3047, 0.0569], ["Gd", "2i", 0.3065, 0.185, 0.4382], ["Mo", "2i", 0.0434, 0.4286, 0.6697], ["Mo", "2i", 0.4247, 0.0608, 0.7827], ["O", "2i", 0.0569, 0.3583, 0.3083], ["O", "2i", 0.1741, 0.0587, 0.6284], ["O", "2i", 0.2358, 0.4135, 0.819], ["O", "2i", 0.2525, 0.9995, 0.903], ["O", "2i", 0.2735, 0.8127, 0.4155], ["O", "2i", 0.2873, 0.4836, 0.5682], ["O", "2i", 0.291, 0.6953, 0.1539], ["O", "2i", 0.4256, 0.1248, 0.2505]]}}, "notes_on_the_results": {"notes": ["The lowest orders that were compared lie within 1 meV per magnetic atom of each other, so in this method the crystal would order only below about 10 K, if at all, unless other pairs of spins couple more strongly.", "Through its 8 O, Gd shares edges with 3 Gd, and corners with 8 Mo. Through its 4 O, Mo1 shares corners with 5 Gd. Through its 4 O, Mo2 shares corners with 3 Gd. That count leaves out K.", "Another structure of this formula, one from the Materials Project in space group Pbcn, lies 1 meV per atom below the crystal, which counts as a tie, and its volume is about 9% larger.", "The relaxed crystal is itself among the listed phases, one from the Materials Project, and the Materials Project or the COD lists a sample in its space group.", "The magnetic order is undecided, since the lowest states are too close to rank with confidence.", "The band gap is direct, at Γ. The valence bands are as high at a point near k = (0, 0.2, −0.29), to within 0.01 eV. Here k is in the reciprocal axes of the conventional cell."]}, "run_times": {"relaxation_and_ground_state": ["The learned potential PET-OMat, first guess at the structure, which DFT may not use (24 atoms): 7 s on 4 vCPUs (Intel Xeon).", "r²SCAN single point, 23 runs (spin-polarised): from 10 s (24 atoms, 30 k-points) to 61 s (24 atoms, 126 k-points) on 16 vCPUs (AMD EPYC), summing to 8.0 min.", "r²SCAN relaxation (24 atoms, 30 k-points, spin-polarised, 7 steps): 32 s on 16 vCPUs (AMD EPYC).", "r²SCAN single point with band energies, 3 runs (24 atoms, 126 k-points, spin-polarised): from 62 s (bands at 22 k-points) to 1.8 min (bands at 115 k-points) on 16 vCPUs (AMD EPYC), summing to 4.0 min.", "Together these used 3.3 vCPU-hours."]}}